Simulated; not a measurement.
{"formula": "ZnGa2O4", "space_group": "Fd-3m", "property": "phonon-limited carrier mobility", "of": {"carriers": "holes"}, "method": {"name": "Iterated Boltzmann equation with all phonons and electron–phonon matrix elements in PBEsol at the structure given, dipoles and quadrupoles included, on bands that our own script fitted to HSE06's, without spin–orbit coupling", "program": "ABINIT 10.8.3, and our DFT code for HSE06's bands", "known_error": "It leaves out defects, dopants, polarons and two-phonon scattering, and our tests, in which ten mobilities came out 0.7 to 3.2 times those measured, had no run so far from convergence."}, "notes": ["The remaining notes are on the crystal's structure and ground state.", "The gap in r²SCAN is typically 20 to 30% too narrow, by our tests."], "caution": "Some of these results are doubtful; see the notes after them.", "structure": {"origin_choice": 2, "cell": {"a": 8.328}, "sites": [["Zn", "8a", 0.125, 0.125, 0.125], ["Ga", "16d", 0.5, 0.5, 0.5], ["O", "32e", 0.2616, 0.2616, 0.2616]], "relaxed_in": "r²SCAN", "starting_structure": "a calculated one from the Materials Project"}, "values": {"drift_mobility_300K_cm2_per_V_s": 9.7, "weighted_mobility_300K_cm2_per_V_s": 410, "diffusion_coefficient_300K_cm2_per_s": 0.25, "momentum_relaxation_time_300K_fs": 11, "acoustic_branches_share_of_resistance_to_nearest_5_percent": null, "conductivity_mass_300K_in_electron_masses": 1.9, "density_of_states_mass_of_all_valleys_300K_in_electron_masses": 12, "effective_density_of_states_300K_1e19_per_cm3": 110, "modelled_seebeck_coefficient_at_1e18_per_cm3_300K_microvolt_per_K": 750, "modelled_highest_power_factor_300K_microwatt_per_cm_K2": 37, "electronic_permittivity": 3.7, "static_permittivity": 10.7, "highest_phonon_energy_meV": 85}, "measured": ["The measured static permittivity is 10.5, at room temperature, from the Lyddane–Sachs–Teller relation, on a single crystal (Stokey et al., Applied Physics Letters, 2020).", "The measured electronic permittivity is 3.78, at room temperature, by infrared ellipsometry, on a single crystal (Stokey et al., Applied Physics Letters, 2020).", "A static permittivity can change greatly with temperature where a phonon is soft."], "ground_state": {"method": "r²SCAN", "program": "our DFT code", "energy_above_hull_meV_per_atom": 0, "magnetic_order": "none"}, "notes_on_the_results": {"notes": ["The mobility isn't shown to be converged with the carriers' mesh of wavevectors.", "Its two meshes differ by a factor of 1.5 or more, so the mobility and what follows from it may be far off.", "The power factor isn't converged with the carriers' mesh of wavevectors.", "The holes lie in twelve valleys near k = (0.54, 0.54, 0) in the cell's reciprocal vectors. The valleys' places and number are PBEsol's.", "The acoustic phonons (the three lowest branches) cause about 5% of the resistance, as found by a run with them alone.", "The permittivities are PBEsol's, with its gap widened by 1.82 eV, as much as HSE06 widens it between PBEsol's edges. 1/ε∞ − 1/ε₀, together with the polar phonons' energy, sets how strongly those of long wavelength scatter. At shorter wavelengths the scattering keeps more of PBEsol's own screening.", "The Seebeck coefficient and the power factor are from a model with these carriers alone, in which the conductivity is a power of the energy, fitted to the Boltzmann equation's solution. The power factor is the highest within the doping that the model covers, at about 9 × 10²⁰ per cm³. The model leaves out scattering by dopants, screening by their carriers, and phonon drag. In our tests on 19 samples of seven crystals, within the doping that it covers, it gave 0.3 to 1.4 times the measured Seebeck coefficients, and typically 0.8 times. It gave 1.2 to 6 times four measured power factors. Whether a crystal with so wide a gap can be doped that far isn't calculated. With a third as many wavevectors the power factor is 34% higher, so it isn't converged. On that mesh the mobility changes the other way, so the difference comes from the model's fitted exponent or the density-of-states mass.", "With PBEsol's own bands (conductivity mass 2.1 mₑ) and electronic permittivity (4.3), the mobility would be about the same. With a third as many wavevectors for the carriers, the mobility is 38% lower, so the value isn't converged. That coarser mesh, or one like it, gave the acoustic phonons' share and the values on PBEsol's own bands, which may be far off, so the share isn't among the values.", "The holes are scattered so strongly that they may be trapped as polarons and hop. Their mobility would then be far lower than this.", "The remaining notes are on the crystal's structure and ground state.", "Learned potentials relaxed some other structures of this formula and put them higher, and DFT didn't calculate them, so one may still be lower."]}, "run_times": {"this_property": ["ABINIT, PBEsol search for band valleys with its ground state (14 atoms): 13 min on 32 vCPUs (Intel Xeon).", "ABINIT, PBEsol DFPT electron–phonon coupling with its ground state and iterative Boltzmann mobilities (14 atoms, 3×3×3 q-mesh, k-meshes up to 16×16×16 near the band edge): 6.2 h on 60 vCPUs (Intel Xeon)."]}}